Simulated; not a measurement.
{"formula": "Ag3Ga3Al2", "space_group": "C2/m", "property": "optical response and colour of a metal", "method": {"name": "r²SCAN", "program": "dft", "known_error": "In our tests on 21 metals, its reflectance near 633 nm missed the measured one by 4 percentage points in the median, but by 19 to 28 in copper, TiN and AuAl₂, and in an earlier test by 38 in VN."}, "notes": ["The spectrum is that of independent particles, without local fields or spin–orbit coupling. The free electrons' damping isn't calculated, but taken as 0.1 eV. The transitions between bands are smeared by 0.1 eV, and their lifetimes, which would smooth peaks and dips, are left out.", "A reflectance is a flat surface's at normal incidence, and the colour is that of its mirror reflection in daylight. They and ε are means over polarisations. The film is free-standing and has that mean ε, and the sunlight is AM1.5G. The sphere is far smaller than the wavelength, and a value for a range is a mean over photon energy. The dip is the lowest clear local minimum from 390 to 750 nm, and its place is only rough.", "r²SCAN puts the filled d bands of Ag too high, so any transitions from them begin too low, in a true metal by some tenths of an eV.", "The lowest plasmon is taken as the first energy at which ε₁ rises through zero with an ε₂ under 2, or under 5 if that zero is sharp. The strongest peak of energy loss can lie far higher. Over 8 eV ε₁ often grazes zero, so the plasmon can be many eV wide, and another zero could have counted. Its energy hasn't been tested against measurement."], "structure": {"cell": {"a": 12.402, "b": 4.454, "c": 6.154, "beta": 119.85}, "sites": [["Ag", "2a", 0, 0, 0], ["Ag", "4i", 0.1291, 0, 0.5888], ["Ga", "2d", 0, 0.5, 0.5], ["Ga", "4i", 0.3713, 0, 0.9848], ["Al", "4i", 0.242, 0, 0.3179]], "relaxed_in": "r²SCAN", "starting_structure": "a calculated one from the Alexandria database"}, "values": {"unscreened_plasma_energy_of_free_electrons_eV": 6.52, "least_unscreened_plasma_energy_over_polarisations_eV": 5.5, "polarisation_of_plasmon_and_onset": "in the direction in which the crystal conducts best", "lowest_plasmon_eV": 11.15, "interband_onset_eV": null, "reflectance_percent": {"450 nm": 74, "550 nm": 71, "633 nm": 70, "650 nm": 70}, "permittivity_at_633_nm": {"ε1": -15, "ε2": 28}, "dip_in_reflectance": {"wavelength_nm": 600, "reflectance_percent": 70}, "interband_ε2": {"0.5 eV": 71, "0.75 eV": 52, "1 eV": 47, "1.25 eV": 41, "1.5 eV": 34, "2 eV": 27, "3 eV": 12, "5 eV": 2.8}, "plasmonic_quality_−ε1/ε2_at_633_nm": 0.53, "colour_CIELAB": {"L*": 87, "a*": 0, "b*": -2, "C*": 2}, "sunlight_absorbed_by_an_opaque_piece_percent": 26, "daylight_through_a_10_nm_film_percent": 14, "width_of_hyperbolic_range_eV": 0.0, "absorption_of_a_small_sphere_in_water_um2_per_um3": {"400 to 700 nm": 9.1, "700 to 1350 nm": 3.1}, "mean_interband_ε2_from_800_to_2500_nm": 48}, "ground_state": {"method": "r²SCAN", "program": "dft", "energy_above_hull_meV_per_atom": 132, "magnetic_order": "none"}, "notes_on_the_results": {"notes": ["The free electrons' plasma energy is 6.52 eV (7.1 at 12° from c, 6.9 along b and 5.5 at 18° from a). The plasmon is given for light polarised in the direction in which the crystal conducts best. With the transitions between bands, the lowest plasmon lies at 11.15 eV, where that polarisation's ε₁ rises through zero and ε₂, with the free electrons' part, is 0.95.", "For light polarised in the direction in which the crystal conducts best, the ε₂ of the transitions between bands is already over 1 at 0.3 eV, the lowest energy that is looked at, so no onset is given. A clear window, in which it stays under 1 just above the plasmon, is looked for only where the plasmon lies under 5 eV.", "At 633 nm, by axis, ε is −22 + 27i at 10° from c, −16 + 30i along b and −7.2 + 28i at 19° from a. Depending on the polarisation, the reflectance runs from 64 to 75%, a contrast of 11 points.", "The absorption of a small sphere of it in water has no strong, clear peak between 0.5 and 5 eV, but rises to 176 μm² per μm³ by 5 eV. The sphere's plasmon needs ε₁ near −3.5 and a small ε₂."]}, "run_times": {"this_property": ["r²SCAN single point with independent-particle optics (8 atoms, 384 k-points, 97 bands, k·p interpolation between the k-points): 2.5 min on 4 vCPUs (Intel Xeon)."]}}